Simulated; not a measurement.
{"material": "Pm-3m LaZn(110) on Pm-3m NdZn(110)", "family": "joints between two conductors", "design": {"substrate": "NdZn", "film": "LaZn", "fit": 1}, "method": "One abrupt interface between two stoichiometric slabs in vacuum, at 0 K, with the film strained to the substrate. Indices are on the axes of each space group's standard setting. Each crystal was relaxed beforehand in r²SCAN+rVV10 in VASP. The learned potential PET-MAD ranked its faces and endings, and with D3 chose the arrangement, and but for magnetic metals and some other magnets set the film's thinning and inner displacements and each slab's far face, which DFT holds as they are. r²SCAN+rVV10 in our DFT code (PAW, 480 eV, dipole correction) relaxed up to 6 Å on each side of the interface, and the same atoms of each slab alone, for up to three pairs of endings. The values are those of the pair with the highest work of separation less the cost of its two cuts, which is the potential's less what the bare slabs gain in DFT.", "check_against_measurements": {"summary": "The works were compared with published values for 30 pairs. The 6 pairs of solid elements, whose values rest on estimated surface energies, were 0.27 J/m² off (root mean square), but the 24 of a metal on a carbide, nitride or boride, mostly measured as liquid drops and then raised by 28% (the median by which the solid metals' calculated surface energies exceed their liquids' measured surface tensions), were 1.3 J/m² too high on average, and their differences hardly beat predicting none (1.15 against 1.26 J/m²). The work functions of 41 faces, nearly all of elements, were 0.31 eV off, and 0.11 eV too low on average. Works between other compounds, and the distance, are unchecked. About a fifth of the library was added after this comparison: most of its magnets, ordered alloys and semimetals, every crystal of over 24 atoms, and those with Pr, Nd or a noble gas.", "properties": {"work of separation": {"bar": "missed, with an error in a change of 1.18 J/m², against a bar of 0.45 and 1.44 for predicting no change", "least_change_taken_as_resolved": "1.45 J/m²"}, "contact potential": {"bar": "missed, with an error in a change of 0.41 eV, against a bar of 0.30 and 0.82 for predicting no change", "least_change_taken_as_resolved": "0.45 eV"}}}, "warnings": ["The 4f electrons of Nd are held in the core, as for a trivalent atom, by pslibrary's PAW files with an added f projector that was set by agreement with VASP.", "Nothing tests how far the two crystals would react in time, or whether this interface could be grown. Other faces, endings or oxygen contents can give very different values."], "substrate": {"formula": "NdZn", "space_group": "Pm-3m", "lattice_lengths_A": [3.652, 3.652, 3.652], "face": "(110)", "cells_in_the_ending": 1, "outer_planes_before_relaxing": "NdZn, NdZn at 2.6 Å", "on_the_relaxed_bare_face": "each element's outermost atom lies at a depth of 0.0 Å for Nd and 0.0 Å for Zn", "bare_work_function_eV": 3.44}, "film": {"formula": "LaZn", "space_group": "Pm-3m", "lattice_lengths_A": [3.736, 3.736, 3.736], "face": "(110)", "cells_in_the_ending": 1, "outer_planes_before_relaxing": "LaZn, LaZn at 2.6 Å", "on_the_relaxed_bare_face": "each element's outermost atom lies at a depth of 0.0 Å for La and 0.2 Å for Zn", "note": "The lattice lengths are the unstrained crystal's, and the bare levels the strained film's.", "bare_work_function_eV": 3.16}, "fit": "1 cell of LaZn(110) on 1 of NdZn(110), with [001] along [001], in 18.9 Å² and 20 atoms; the film is strained by −2.3% and −2.3% in the plane and +2.5% along its normal", "values": {"work_of_separation_J_per_m2": 2.1, "shortest_distance_across_A": 3.15, "contact_potential_eV": -0.28}, "standard_errors": {}, "definitions": {"work_of_separation_J_per_m2": "The energy to part the interface into two relaxed slabs, with the film still strained.", "shortest_distance_across_A": "The shortest distance between an atom of the substrate and one of the film.", "contact_potential_eV": "The film's work function less the substrate's, on the bare faces that join."}, "search": ["the learned potential PET-MAD, with D3's dispersion, relaxed 32 placings, and has a work of separation of 1.99 J/m² for this one", "NdZn ends, before relaxing and in one cell of its face, in NdZn, NdZn at 2.6 Å", "LaZn ends, before relaxing and in one cell of its face, in LaZn, LaZn at 2.6 Å", "the potential has no spin, and was given La in place of Nd"], "other_endings": [], "bonding": "shortest distance across 3.15 Å (Zn–Nd, the film's atom first); contacts within 1.17 times their covalent radii and 0.7 Å of both atoms' shortest: Zn–Nd 10.6 per nm² at 3.15 Å, La–Zn 10.6 per nm² at 3.24 Å, La–Nd 10.6 per nm² at 3.72–3.76 Å", "structure": {"cell_A": [[3.652, 0.0, 0.0], [0.0, 5.165, 0.0], [0.0, 0.0, 38.4]], "symbols": "Nd Zn Nd Zn Nd Zn Nd Zn Nd Zn La Zn La Zn La Zn La Zn La Zn", "substrate_atoms": 10, "positions_from_the_learned_potential_A": [[0.0, 5.15, 7.13], [1.83, 2.57, 7.41], [3.65, 2.58, 9.97], [1.83, 0.0, 9.67], [0.0, 0.0, 12.55], [1.83, 2.58, 12.55], [3.64, 2.56, 15.23], [1.82, 5.14, 15.19], [3.65, 5.13, 17.87], [1.82, 2.56, 17.9], [3.64, 2.5, 31.27], [1.82, 5.08, 31.03], [3.64, 5.1, 28.45], [1.82, 2.52, 28.72], [3.64, 2.52, 25.87], [1.81, 5.1, 25.87], [3.64, 5.12, 23.21], [1.82, 2.55, 23.22], [3.63, 2.52, 20.56], [1.82, 5.1, 20.52]], "relaxed_positions_A": [[0.0, 5.15, 7.13], [1.83, 2.57, 7.41], [3.65, 2.58, 9.97], [1.83, 0.0, 9.67], [0.0, 0.0, 12.55], [1.83, 2.58, 12.55], [3.65, 2.56, 15.17], [1.82, 5.13, 15.14], [3.65, 5.14, 17.73], [1.82, 2.57, 17.76], [3.65, 2.52, 31.15], [1.82, 5.1, 30.9], [3.64, 5.12, 28.33], [1.83, 2.54, 28.6], [3.65, 2.53, 25.75], [1.82, 5.12, 25.75], [3.64, 5.14, 23.0], [1.82, 2.56, 23.12], [3.64, 2.53, 20.44], [1.82, 5.11, 20.3]], "largest_force_eV_per_A": 0.033}, "run_times": ["structure search with the learned potential PET-MAD and D3 (20 atoms): 69 s on 16 vCPUs (AMD EPYC).", "r²SCAN+rVV10 relaxation of a slab in our DFT code, 3 runs (10 to 20 atoms): 29 to 64 s each on 16 vCPUs (AMD EPYC).", "r²SCAN+rVV10 single point of a slab in our DFT code, 2 runs (10 to 20 atoms): 18 to 46 s each on 16 vCPUs (AMD EPYC, Intel Xeon).", "r²SCAN+rVV10 single point of a slab in our DFT code (10 atoms): 27 s on 16 vCPUs (AMD EPYC)."]}